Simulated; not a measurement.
{"formula": "CsAg5Te3", "space_group": "P4_2/mnm", "property": "relaxed structure and ground state", "method": {"name": "r²SCAN", "program": "ABINIT 10.8.3", "in_general": "The crystal is relaxed with density functional theory in ABINIT, a plane-wave PAW code, using r²SCAN, a meta-GGA functional, with spin. DFT starts from a learned potential's guess (PET-MAD or PET-OMat) where that lies near the starting structure, and from the starting structure too where the guess goes far. A few collinear magnetic orders are tried wherever a moment survives, and the relaxation keeps the starting symmetry unless such an order lowers it. All this is at 0 K, for perfectly ordered crystals, without zero-point energy, spin–orbit coupling, a Hubbard U or long-range dispersion forces. ABINIT's PAW files are the JTH set, which was made with PBE.", "caveats": ["Spin–orbit coupling, which is left out, may narrow or close this gap. In our tests on 257 tellurides, pooled over methods from PBE and r²SCAN to hybrids and G₀W₀, it took 0.2 eV off the gap in the median, and up to 0.6."]}, "values": {"volume_Å3_per_atom": 28.02, "density_g_per_cm3": 6.95, "formation_energy_eV_per_atom": -0.356, "band_gap_eV": 0.2, "least_direct_gap_eV": 0.2, "magnetic_order": "none"}, "structure": {"cell": {"a": 14.8, "c": 4.604}, "sites": [["Cs", "4f", 0.1111, 0.1111, 0], ["Ag", "4g", 0.1804, 0.8196, 0], ["Ag", "8i", 0.0156, 0.398, 0], ["Ag", "8i", 0.2105, 0.4168, 0], ["Te", "4f", 0.3977, 0.3977, 0], ["Te", "8i", 0.1738, 0.6148, 0]], "relaxed_in": "r²SCAN", "starting_structure": "a measured one from the Crystallography Open Database", "before_relaxation": {"space_group": "P4_2/mnm", "cell": {"a": 14.672, "c": 4.601}, "sites": [["Cs", "4f", 0.1133, 0.1133, 0], ["Ag", "4g", 0.1762, 0.8238, 0], ["Ag", "8i", 0.0177, 0.3955, 0], ["Ag", "8i", 0.2142, 0.4184, 0], ["Te", "4f", 0.4003, 0.4003, 0], ["Te", "8i", 0.1721, 0.6154, 0]]}}, "measured": ["Measured at an unlisted temperature: a = 14.672 Å and c = 4.601 Å (Li et al., Journal of Alloys and Compounds, 1995; COD 1509919). The relaxed volume is 1.8% larger. In the measured cell, the relaxed fractional coordinates put every atom within 0.09 Å of its measured place."], "notes_on_the_results": {"notes": ["Relaxed CsAg₅Te₃: space group P4_2/mnm, 36 atoms in the primitive cell, 28.02 Å³ per atom, 6.95 g/cm³", "Neighbours: Cs has 8 Te (4 at 3.91 and 4 at 3.93 Å) [CsTe₈ cube]. Ag1 has 4 Te (2 at 2.82 and 2 at 3.03 Å) and 4 Ag at 3.16 Å [AgTe₄ tetrahedron, angles 94 to 113°]. Ag2 has 3 Te (1 at 2.81 and 2 at 2.93 Å) and 8 Ag at 2.90 to 3.17 Å. Ag3 has 4 Te (1 at 2.78, 1 at 2.98 and 2 at 3.02 Å) and 5 Ag (1 at 2.90, 2 at 3.16 and 2 at 3.17 Å) [AgTe₄ tetrahedron, angles 99 to 115°]. Te1 has 4 Ag (2 at 2.78 and 2 at 2.82 Å) and 4 Cs at 3.91 Å [TeAg₄Cs₄ square antiprism]. Te2 has 7 Ag at 2.81 to 3.03 Å and 2 Cs at 3.93 Å.", "Formation energy: −0.356 eV per atom, from bcc Cs (space group Im-3m), fcc Ag (space group Fm-3m) and trigonal Te (space group P3_121).", "Magnetism: no moments survive from a start with parallel spins.", "Band gap (r²SCAN): 0.20 eV, direct, at Γ. Spin–orbit coupling, which is left out, may narrow or close this gap. In our tests on 257 tellurides, pooled over methods from PBE and r²SCAN to hybrids and G₀W₀, it took 0.2 eV off the gap in the median, and up to 0.6."]}, "run_times": {"this_calculation": ["The learned potential PET-MAD, first guess at the structure, which DFT may not use (36 atoms): 12 s on 4 vCPUs (AMD EPYC).", "ABINIT, r²SCAN single point, 3 runs (36 atoms): from 19 min (20 k-points) to 23 min (32 k-points) on 16 vCPUs (Intel Xeon), summing to 61 min.", "The learned potential PET-OMat, finite-difference Hessian to precondition DFT's relaxation (36 atoms): 14 s on 4 vCPUs (AMD EPYC).", "ABINIT, r²SCAN relaxation (36 atoms, 12 k-points, 4 steps): 54 min on 16 vCPUs (Intel Xeon).", "ABINIT, r²SCAN single point with band energies (36 atoms, 20 k-points, bands at 42 k-points): 34 min on 16 vCPUs (Intel Xeon).", "Together these used 40 vCPU-hours."]}}